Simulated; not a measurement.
{"step": "CHCC* → CCC* + H*", "face": "Ru(10-15)", "about": "Part of a network of reactions for the thermal atomic layer deposition of Ru on itself. The slab was cut from the crystal at rev-vdW-DF2's lattice (a = 2.711, c = 4.276 Å), and is 7.2 Å thick, with its lowest 50% of atoms held. It has narrow (0001) terraces, between steps of both close-packed sorts. In rev-vdW-DF2's tests of this slab with Cl, CO and an adatom, a finer k-mesh than the energies' moved an energy of adsorption by up to 0.01 eV (0.6%), a wider cell (where the site was the same) by 0.01 eV (0.6%), and more held layers by 0.13 eV (7.0%), where the percentages are of those energies' mean size.", "method": "Plane-wave PAW DFT in our DFT code. rev-vdW-DF2 made the structures and vibrations, from starts that learned potentials proposed, and r²SCAN+rVV10, optB88-vdW and RPBE are single points on those structures. optB88-vdW is close kin to rev-vdW-DF2, so their agreement shows little, and RPBE has no dispersion, so it binds large fragments too weakly. A star marks what is adsorbed. Each fragment is alone in its cell on a clean face, where a film that grows is crowded and rough. Energies are electronic, with no zero-point energy unless they say so. The slab is Ru80, with its lowest 40 atoms held, in a cell of 1.35 nm² by 22.5 Å, with a dipole correction. Its k-mesh is 2×2 shifted for structures and 3×3 for energies, which are extrapolated from a Gaussian smearing of 0.2 eV. Each energy had a search for lower electronic states. rev-vdW-DF2's also tested for a magnet, and the other methods have spin only where it found one. Wavenumbers are with the slab held still, so by the reduced mass the stretch of a bond to one of its atoms is too low, by up to about half where that atom is much the lighter. Reactants and products are each at their lowest found, and apart, from runs that aren't among those timed here. Atoms count as bonded within 1.22 times the sum of their covalent radii plus 0.1 Å, and hollows of different stacking aren't told apart.", "search": "The learned potential PET-MAD began 18 scans and 40 guesses with the bonds half made, and refined the lowest, which it also tried at 24 other places. Another learned potential climbed from 32 copies of the lowest tops. DFT tried 4 of the lowest paths, and a lower one may exist. Moves between sites and conformers are taken to be faster than the step. One calculator jumped between all these structures, which is the likely cause of any warning on its trajectory's energy.", "known_errors": ["Against 15 barriers of small molecules on Ru, Rh, Ir and NiAl, derived from measurements (three are those of functionals that match molecular beams, one of them RPBE), the mean absolute error was 0.41 eV (46% of the mean size) in rev-vdW-DF2, 0.50 (55%) in r²SCAN+rVV10, 0.35 (39%) in optB88-vdW and 0.16 (18%) in RPBE. On average rev-vdW-DF2 put the 7 from the gas 0.56 eV (77%) too low, the 5 splittings on the surface 0.29 eV (31%) too low and the 3 recombinations 0.28 eV (22%) too high. In rev-vdW-DF2, 29 differences between them of over 0.2 eV (0.87 on average) were 58% off, and 86% had the right sign. So rev-vdW-DF2 missed our pass mark (0.2 eV and 25%, with differences under 50% off and 85% right in sign). RPBE met it. Trends between faces are barely tested. No measured case had a halogen, a precursor or a large ligand, or was on Mo or a silicide.", "A random 162 steps were searched again on PET-MAD alone, about three times as hard and from another seed. In rev-vdW-DF2 its top was over 0.1 eV lower (about 14% of a typical barrier) in 24, and that much higher in 11. Only 10 of the lower ones were converged saddles that lead to the products, and those were at most 0.5 eV lower.", "As a test of the program alone, VASP made r²SCAN+rVV10 single points on the same structures for 1099 steps of smaller fragments without spin. Its barriers differed from our DFT code's by a mean 0.004 eV (0.6% of their mean size), and by at most 0.03."], "outcome": "The top is a saddle that was converged on DFT's forces, with a negative curvature along its mode. DFT relaxations from its two sides gave the structures before and after it. Those could stop at 0.05 eV/Å, so either may be a shelf and no true minimum.", "top_above_the_reactants_eV": {"rev-vdW-DF2": 1.21, "r²SCAN+rVV10": 1.21, "optB88-vdW": 1.29, "RPBE": 1.33, "range": "0.12 eV, 10% of their mean size (0.08 eV without RPBE)"}, "reaction_energy_eV": {"rev-vdW-DF2": 0.32, "r²SCAN+rVV10": 0.29, "optB88-vdW": 0.36, "RPBE": 0.42, "range": "0.13 eV, 37% of their mean size (0.07 eV without RPBE)", "signs": "agree"}, "rates": {"about": "By transition-state theory, at kT/h over the highest in free energy of the top and the two sides, with no tunnelling, diffusion or count of equivalent paths. Where two fragments meet, a constant is per site, and is to be multiplied by both coverages. The adsorbate's atoms vibrate harmonically on a rigid slab, with imaginary modes and those under 50 cm⁻¹ raised to that, which understates the entropy of what is loosely bound.", "°C": [200, 300, 400], "forward": {"rev-vdW-DF2_zero_point_change_to_the_top_eV": -0.15, "rev-vdW-DF2_prefactor_over_the_top_at_300_°C_per_s": "9.8e+12", "log10_rate_constant_per_s": {"rev-vdW-DF2": [1.6, 3.7, 5.1], "r²SCAN+rVV10": [1.6, 3.7, 5.1], "optB88-vdW": [0.8, 3.0, 4.5], "RPBE": [0.3, 2.6, 4.2], "range": [1.3, 1.1, 0.9], "range_without_RPBE": [0.8, 0.7, 0.6]}}, "backward": {"rev-vdW-DF2_zero_point_change_to_the_top_eV": -0.03, "rev-vdW-DF2_prefactor_over_the_top_at_300_°C_per_s": "1.0e+13", "log10_rate_constant_per_s": {"rev-vdW-DF2": [3.8, 5.5, 6.6], "r²SCAN+rVV10": [3.6, 5.3, 6.5], "optB88-vdW": [3.5, 5.2, 6.4], "RPBE": [3.6, 5.3, 6.5], "range": [0.3, 0.3, 0.2], "range_without_RPBE": [0.3, 0.3, 0.2]}}}, "in_rev-vdW-DF2": {"apart": {"CHCC*": "C to 3 Ru; C to 2 Ru (×2)", "CCC*": "C to 3 Ru (×2); C to 2 Ru", "H*": "H to 2 Ru"}, "along_the_path": {"before": {"eV_against_the_top_on_the_structures_mesh": -0.94, "parting_C3–H4_Å": 1.1, "bonded": "C to 3 Ru; C to 2 Ru (×2)"}, "top": {"eV_against_the_top_on_the_structures_mesh": 0.0, "parting_C3–H4_Å": 1.57, "bonded": "C to 3 Ru; C to 2 Ru (×2); H to 1 Ru"}, "after": {"eV_against_the_top_on_the_structures_mesh": -0.74, "parting_C3–H4_Å": 2.96, "bonded": "C to 3 Ru; C to 2 Ru; C to 4 Ru; H to 2 Ru"}}, "at_the_top": {"bonds_to_the_slab_Å": {"C1–Ru(s)": [1.95, 2.12, 2.27], "C2–Ru(s)": [2.19, 2.22], "C3–Ru(s)": [2.0, 2.03], "H4–Ru(s)": [1.68]}, "own_bonds_Å": {"C1–C2": 1.36, "C2–C3": 1.4}, "bader_charge_e": -1.1, "bader_charges_e": {"C1": -0.4, "C2": -0.31, "C3": -0.35, "H4": -0.04}, "work_function_eV": {"clean": 4.87, "with_it": 4.96}, "d_band_centre_of_the_bonded_atoms_when_clean_eV": -1.45, "largest_move_of_a_slab_atom_Å": 0.15, "wavenumbers_cm-1": "831i 200 271 302 378 388 407 497 560 1058 1464 1757", "structure_Å": "C1 0.00 0.00 0.43; C2 0.71 1.16 0.49; C3 2.00 1.70 0.52; H4 2.04 3.13 1.19; Ru(s) 1.24 0.24 -1.46; Ru(s) -0.87 -1.36 -0.66; Ru(s) -1.15 1.43 -0.63; Ru(s) 3.16 3.23 -0.06; Ru(s) 3.54 0.54 -0.11"}}, "run_times": ["a search for a fragment's poses with the learned potential PET-MAD (84 atoms): 439 s on 16 vCPUs (AMD EPYC).", "a search for a step's saddles with the learned potential PET-MAD (84 atoms): 450 s on 16 vCPUs (Intel Xeon).", "rev-vdW-DF2 search for a saddle and its ends in our DFT code, with the learned potential PET-MAD choosing the steps, 2 runs (84 atoms): 600 to 897 s each on 16 vCPUs (AMD EPYC).", "rev-vdW-DF2 relaxation of a slab in our DFT code (80 atoms): 45 s on 16 vCPUs (AMD EPYC).", "rev-vdW-DF2 single point on a slab in our DFT code, with a search for lower electronic states, 3 runs (80 to 84 atoms): 29 to 421 s each on 16 vCPUs (AMD EPYC).", "r²SCAN+rVV10 single point on a slab in our DFT code, with a search for lower electronic states, 2 runs (80 to 84 atoms): 156 to 329 s each on 16 vCPUs (AMD EPYC, Intel Xeon).", "optB88-vdW single point on a slab in our DFT code, with a search for lower electronic states, 2 runs (80 to 84 atoms): 54 to 61 s each on 16 vCPUs (AMD EPYC).", "RPBE single point on a slab in our DFT code, with a search for lower electronic states, 2 runs (80 to 84 atoms): 37 to 45 s each on 16 vCPUs (AMD EPYC).", "searches for saddles and their ends with a learned potential, and not DFT (84 atoms): 22 s on one shared H100.", "rev-vdW-DF2 force constants of an adsorbate by finite differences in our DFT code (84 atoms): 544 s on 16 vCPUs (AMD EPYC)."]}